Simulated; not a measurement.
{"formula": "LiCoO2", "space_group": "R-3m", "property": "the paramagnet's gap, local moments and mass enhancement, from its d electrons' repulsion", "method": {"name": "DFT+DMFT, starting from the crystal as relaxed in r²SCAN+U (U = 2.3 eV on Co)", "program": "w2dynamics 1.1.5; Quantum ESPRESSO 7.5; TRIQS 4.0.2", "settings": {"double_counting": "following", "kelvin": 600, "anion_u": true}, "run_in": "r²SCAN+DMFT at 600 K", "by_quantity": ["band gap: r²SCAN+DMFT at 600 K, paramagnetic"], "in_general": "Dynamical mean-field theory solves open d shells' density–density repulsion by quantum Monte Carlo, without magnetic order, spin–orbit coupling or correlations between atoms. It starts from DFT, with a fixed U lowering anions' p levels. U is from linear response (±0.5 eV), and J 70% of the atom's. Gaps are mostly within 1 eV of measurement (Fe₂O₃'s is nearly doubled), γ within about threefold. Some Mott insulators stay metallic. Its bands are r²SCAN's, or PBEsol's if that loop fails, lets a d count run away or loses a high spin. In our tests its gaps on r²SCAN's and PBEsol's bands differed by up to about 0.8 eV, either way. On r²SCAN's its γ was lower in 9 of 10 metals, typically by 15%, and so further below measurement in 8. On r²SCAN's bands over a third of the high-spin oxides of Mn, Fe and Co didn't settle, and so got no values. On PBEsol's, the fluoride MnF₂'s gap is 2 to 4 eV too narrow. Quantum ESPRESSO gives the bands and U. TRIQS gives the orbitals and lattice sums, and w2dynamics the Monte Carlo, which TRIQS repeats. Our own scripts run the loop, fit the self-energy, and derive gaps, masses and γ.", "caveats": ["A broad band may give none, though it holds many states. The gap is found from a self-energy that is continued from imaginary frequencies, so gaps that differ by under about 0.4 eV may differ only by noise.", "Hund's coupling, the double counting and the use of a U on anions were chosen here to suit measured gaps, masses and heat capacities, perhaps including this crystal's."]}, "notes": ["DFT+DMFT of the paramagnet at 600 K, by w2dynamics and TRIQS on Quantum ESPRESSO's r²SCAN bands without spin (with a GGA's pseudopotentials). The p levels are lowered by a fixed U, from linear response in other compounds: 8 eV on O. The d shells have U from linear response in PBEsol and J at 70% of the free atom's: 7.6 and 0.88 eV for Co."], "values": {"paramagnet's_state_by_DMFT_(insulator_semimetal_bad_metal_damped_metal_or_Fermi_liquid)": "insulator", "paramagnet's_gap_by_DMFT_in_eV": 3.2, "magnetic_ions'_share_of_the_states_at_the_poorer_edge_of_the_gap_by_DMFT_taken_as_0_if_there_is_no_gap_or_a_wide_band_sets_it_in_%": 0, "mass_enhancement_by_DMFT": null, "electronic_heat_capacity_coefficient_γ_by_DMFT_per_formula_unit_in_mJ/(mol_K²)": null, "paramagnet's_largest_lasting_local_moment_along_one_axis_by_DMFT_in_μB": 0, "largest_instantaneous_local_moment_along_one_axis_by_DMFT_in_μB": 0.91}, "structure": {"cell": {"a": 2.807, "c": 14.002}, "sites": [["Li", "3a", 0, 0, 0], ["Co", "3b", 0, 0, 0.5], ["O", "6c", 0, 0, 0.2398]], "relaxed_in": "r²SCAN+U (U = 2.3 eV on Co)", "starting_structure": "a measured one from the Crystallography Open Database"}, "notes_on_the_results": {"notes": ["The paramagnet is an insulator, with a gap of 3.2 eV, where the bands have a gap of 1.8 eV. In their nearest 0.5 eV, the main bodies of states are 76% Co d on the filled side and 77% Co d on the empty one. Most estimates of the gap, from different parts of the samples, lie between 3.0 and 3.6 eV.", "Co's d shell holds 6.90 electrons with its share of the bonds (7.10 in the bands), and that number fluctuates by ±0.70. Electrons in each orbital, lowest level first (x lies along a, and z at right angles to a and b): t₂g 1.99 × 2; t₂g (dz²) 2.00; eg 0.46 × 2.", "Co's moment is 0.91 μB at any instant, as a root mean square along one axis, and 0.00 μB of that lasts rather than being screened. Its d states peak at about −2.2 eV from the middle of the gap. Peaks that lie over 1 eV away are rough, and may merge. A broad band may give none, though it holds many states. The gap is found from a self-energy that is continued from imaginary frequencies, so gaps that differ by under about 0.4 eV may differ only by noise."]}, "run_times": {"this_calculation": ["Quantum ESPRESSO, DFPT@PBEsol linear-response Hubbard U with its ground state (4 atoms, 1 perturbed atom, coarse k- and q-meshes): 2.7 min on 16 vCPUs (AMD EPYC)."]}}